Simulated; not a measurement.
{"material": "amorphous Al₅₀Si₂₄Zr₂₀Y₆ oxynitride with 31% N", "family": "silicate glasses and oxynitrides", "design": {"base": "Al", "second": "Si", "second_percent": 24, "third": "Y", "third_percent": 6, "fourth": "Zr", "fourth_percent": 20, "nitrogen": 31}, "nominal_atomic_percent": {"Al": 20.09, "N": 18.55, "O": 41.28, "Si": 9.64, "Y": 2.41, "Zr": 8.03}, "method": "One cell of this glass, which learned potentials quenched from the melt and DFT then relaxed. One cell's values scatter about the glass's. Springs kept the hot anions from pairing. So fast a quench leaves more disorder than a real glass has, and the composition may really crystallise or unmix. VASP then calculated the cells in r²SCAN+rVV10 at one k-point, without spin. A cell counts as relaxed if no force is over 0.15 eV/Å. A learned potential proposes how the ions follow a strain or a field, and directions in which it slides are pinned. That can leave one cell's modulus a fifth too high. The moduli are Voigt's averages, an upper bound. Neighbours are counted within 1.32 times the cation's usual distance to its three nearest anions, and their means are over the cations. The mean bond length averages each kind of bond's median. The formation energy is from the elements' crystals and molecules, whose runs had their own cutoff and k-meshes, with no correction. The electrons' responses are plain r²SCAN's. The spectrum is of independent electrons on a finer mesh, with the empty bands raised by HSE06's shift. Tauc's line is fitted where α is 30,000 to 200,000 per cm, and no gap is given where it ends well below the cells' lowest transitions. The index is at 633 nm, from ε∞ in a finite field, with that spectrum's dispersion.", "check_against_measurements": {"summary": "Against measurements on dense films and bulk glasses of oxides and oxynitrides, this method's mean error, and its root-mean-square error in a change, were: density 1% low and 5% (45 cases); Young's modulus 18% low and 21% (29 cases); index 1% high and 3% (34 cases); dielectric constant κ 3% low and 37% (76 cases); Tauc gap 13% low and 23% (31 cases, and 1 with no value). Over amorphous materials of all sorts, they were 1% high and 2% for 50 bond lengths, and 1% high and 13% for 53 coordination numbers. No formation energy or thermal conductivity was compared.", "properties": {"density": {"bar": "met", "least_change_taken_as_resolved": "12%"}, "Young's modulus": {"bar": "missed, with an error in a change of 21% (23% among films), against a bar of 11% and 64% for predicting no change", "least_change_taken_as_resolved": "26%"}, "refractive index": {"bar": "missed, with an error in a change of 4.1% among films, against a bar of 3.5% and 19% for predicting no change", "least_change_taken_as_resolved": "7%"}, "dielectric constant κ": {"bar": "missed, with an error in a change of 37% (45% among films), against a bar of 15% and 90% for predicting no change", "least_change_taken_as_resolved": "57%"}, "Tauc gap": {"bar": "missed, with an error in a change of 23%, against a bar of 9% and 39% for predicting no change", "least_change_taken_as_resolved": "26%"}, "mean bond length": {"bar": "missed, with an error in a change of 2.7% among films, against a bar of 2% and 22% for predicting no change", "least_change_taken_as_resolved": "4%"}, "mean coordination number": {"bar": "missed, with an error in a change of 13% (15% among films), against a bar of 10% and 69% for predicting no change", "least_change_taken_as_resolved": "17%"}}}, "atoms_in_the_cell": {"Al": 21, "N": 19, "O": 42, "Si": 10, "Y": 2, "Zr": 8}, "density_g_per_cm3": 3.586, "youngs_modulus_gpa": 139.061, "mean_coordination": 4.756, "mean_bond_length_angstrom": 1.92, "formation_energy_ev_per_atom": -2.618, "static_dielectric_constant": 10.687, "refractive_index": 1.908, "tauc_gap_ev": 3.934, "bulk_modulus_gpa": 104.375, "shear_modulus_gpa": 54.408, "electronic_dielectric_constant": 3.53, "hse06_gap_between_levels_at_gamma_ev": 3.78, "failures": [], "structure_from_the_learned_potential": {"cubic_cell_side_angstrom": 10.823, "positions_angstrom": {"Al": [[0.851, 10.332, 6.088], [8.741, 3.285, 1.098], [2.75, 4.613, 4.414], [2.32, 8.724, 1.504], [9.878, 5.931, 6.387], [3.894, 3.919, 7.327], [4.667, 5.756, 2.103], [5.837, 2.015, 6.852], [5.474, 10.484, 9.177], [6.639, 5.416, 10.527], [7.458, 7.191, 2.734], [1.867, 7.792, 4.456], [7.407, 4.053, 6.919], [1.229, 5.386, 8.786], [7.125, 10.169, 3.568], [10.345, 0.279, 1.001], [9.208, 4.378, 9.044], [9.818, 0.438, 4.297], [9.267, 8.885, 9.533], [7.444, 0.071, 0.671], [4.454, 8.363, 3.612]], "N": [[9.901, 9.927, 5.673], [8.297, 8.699, 3.45], [9.182, 6.528, 2.218], [3.458, 2.184, 7.192], [2.527, 8.352, 8.425], [8.421, 4.841, 10.668], [1.55, 0.311, 7.585], [3.504, 7.038, 1.369], [8.014, 8.761, 8.132], [10.165, 4.828, 4.922], [5.713, 6.953, 3.206], [1.533, 3.201, 4.346], [6.472, 0.815, 8.144], [0.453, 6.423, 7.516], [5.358, 9.888, 3.889], [5.887, 7.185, 6.608], [3.904, 10.382, 6.169], [9.042, 9.922, 0.305], [5.309, 8.774, 8.577]], "O": [[9.069, 7.299, 5.705], [5.237, 5.122, 0.577], [1.426, 8.595, 6.108], [0.043, 8.047, 3.88], [2.509, 4.265, 8.365], [6.932, 4.645, 5.252], [0.108, 2.88, 6.713], [7.55, 2.402, 6.336], [1.759, 6.061, 4.064], [0.108, 4.05, 9.347], [10.122, 10.577, 2.684], [7.555, 3.514, 2.274], [3.373, 1.051, 3.832], [7.94, 0.303, 4.82], [5.461, 1.551, 5.166], [1.847, 4.753, 1.486], [5.658, 3.76, 7.487], [8.019, 3.159, 8.663], [6.48, 6.534, 9.203], [2.678, 8.885, 3.226], [7.557, 1.602, 10.593], [9.958, 1.956, 0.634], [9.606, 7.406, 10.554], [7.303, 0.549, 2.326], [1.47, 1.663, 10.066], [8.726, 5.159, 7.513], [0.86, 9.808, 0.742], [4.196, 4.733, 3.437], [3.763, 0.147, 8.907], [0.982, 7.324, 1.561], [1.461, 1.646, 2.154], [3.286, 9.41, 0.19], [10.282, 4.033, 1.772], [3.675, 7.55, 5.034], [7.183, 6.991, 0.831], [6.052, 10.057, 10.802], [0.064, 9.001, 8.666], [1.794, 6.24, 10.144], [3.677, 4.915, 5.914], [9.737, 2.21, 4.381], [0.96, 0.545, 4.625], [9.079, 0.726, 8.41]], "Si": [[1.879, 1.622, 3.747], [7.782, 1.594, 8.994], [9.489, 8.487, 4.749], [1.03, 7.98, 7.718], [4.52, 0.278, 4.715], [10.783, 3.265, 5.133], [2.097, 6.245, 0.871], [8.748, 6.351, 0.596], [3.247, 0.558, 7.356], [6.593, 7.753, 8.052]], "Y": [[5.025, 8.004, 10.689], [7.355, 2.494, 4.083]], "Zr": [[1.409, 2.42, 8.151], [0.959, 2.97, 0.778], [4.039, 8.417, 6.948], [10.804, 5.474, 3.104], [10.021, 8.578, 1.823], [5.414, 5.893, 5.112], [8.204, 10.505, 6.964], [1.944, 10.014, 9.572]]}}, "structure_relaxed_by_dft": {"cubic_cell_side_angstrom": 10.764, "positions_angstrom": {"Al": [[0.849, 10.28, 6.031], [8.635, 3.298, 1.107], [2.746, 4.58, 4.412], [2.207, 8.921, 1.536], [9.858, 5.892, 6.399], [3.928, 3.912, 7.315], [4.757, 5.613, 2.129], [5.706, 1.966, 6.81], [5.416, 10.386, 9.129], [6.594, 5.381, 10.428], [7.47, 7.095, 2.724], [1.844, 7.766, 4.422], [7.424, 3.944, 6.909], [1.357, 5.419, 8.865], [7.038, 10.065, 3.53], [10.238, 0.352, 0.967], [9.22, 4.348, 9.009], [9.746, 0.427, 4.266], [9.188, 8.897, 9.44], [7.34, 0.068, 0.673], [4.347, 8.147, 3.374]], "N": [[9.851, 9.867, 5.631], [8.259, 8.631, 3.422], [9.178, 6.514, 2.146], [3.584, 2.155, 7.131], [2.513, 8.318, 8.372], [8.377, 4.807, 10.603], [1.555, 0.36, 7.499], [3.602, 7.052, 1.669], [7.951, 8.763, 8.047], [10.118, 4.806, 4.929], [5.784, 6.771, 3.23], [1.533, 3.169, 4.376], [6.398, 0.806, 8.133], [0.484, 6.366, 7.57], [5.262, 9.716, 3.727], [5.877, 7.177, 6.513], [3.863, 10.282, 6.079], [8.956, 9.899, 0.284], [5.248, 8.695, 8.496]], "O": [[9.048, 7.254, 5.711], [5.145, 5.12, 0.49], [1.388, 8.528, 6.067], [0.029, 7.959, 3.841], [2.557, 4.236, 8.356], [6.953, 4.536, 5.245], [0.069, 2.887, 6.743], [7.484, 2.274, 6.325], [1.752, 6.026, 4.063], [0.184, 4.109, 9.427], [10.028, 10.56, 2.643], [7.419, 3.539, 2.258], [3.346, 1.025, 3.733], [7.872, 0.252, 4.776], [5.438, 1.43, 5.093], [1.732, 4.854, 1.585], [5.675, 3.751, 7.472], [8.04, 3.116, 8.613], [6.46, 6.485, 9.101], [2.549, 8.948, 3.246], [7.438, 1.612, 10.563], [9.855, 2.012, 0.567], [9.548, 7.398, 10.44], [7.234, 0.552, 2.326], [1.424, 1.671, 10.001], [8.709, 5.102, 7.487], [0.835, 9.904, 0.717], [4.184, 4.59, 3.417], [3.725, 0.129, 8.837], [1.041, 7.451, 1.47], [1.403, 1.696, 2.121], [3.232, 9.318, 0.181], [10.176, 3.981, 1.846], [3.652, 7.477, 4.923], [7.131, 6.932, 0.803], [5.983, 9.943, 10.752], [0.055, 8.998, 8.597], [2.161, 6.2, 10.184], [3.664, 4.899, 5.912], [9.663, 2.19, 4.398], [0.94, 0.541, 4.574], [9.016, 0.696, 8.412]], "Si": [[1.858, 1.619, 3.702], [7.709, 1.574, 8.971], [9.436, 8.43, 4.728], [1.022, 7.94, 7.684], [4.47, 0.182, 4.586], [10.718, 3.244, 5.14], [2.202, 6.323, 1.015], [8.705, 6.329, 0.545], [3.251, 0.543, 7.27], [6.564, 7.723, 7.971]], "Y": [[4.936, 7.892, 10.605], [7.277, 2.446, 4.052]], "Zr": [[1.442, 2.433, 8.116], [0.909, 3.05, 0.759], [4.001, 8.325, 6.843], [10.745, 5.467, 3.123], [9.938, 8.58, 1.779], [5.446, 5.803, 5.095], [8.134, 10.515, 6.896], [1.913, 9.996, 9.497]]}}, "run_times": ["melt and quench on the learned potential PET-MAD-S 1.6 (with VASP's single points, to correct its pressure), 6 runs (97 to 102 atoms): 4,363 to 7,071 s each on 4 vCPUs (AMD EPYC).", "r²SCAN+rVV10 relaxation in VASP, 6 runs (97 to 102 atoms): 242 to 807 s each on 16 vCPUs (AMD EPYC, Intel Xeon).", "r²SCAN response to a field in VASP, 4 runs (97 to 102 atoms): 809 to 1,840 s each on 16 vCPUs (AMD EPYC, Intel Xeon).", "r²SCAN+rVV10 force constants in VASP, 4 runs (97 to 102 atoms): 469 to 669 s each on 16 vCPUs (AMD EPYC).", "r²SCAN+rVV10 elastic constants in VASP, 6 runs (97 to 102 atoms): 725 to 1,243 s each on 16 vCPUs (AMD EPYC, Intel Xeon).", "HSE06 levels in VASP, 4 runs (97 to 102 atoms): 108 to 189 s each on 16 vCPUs (AMD EPYC, Intel Xeon).", "r²SCAN optical spectrum in VASP, 4 runs (97 to 102 atoms): 362 to 618 s each on 16 vCPUs (AMD EPYC)."]}